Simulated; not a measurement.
{"formula": "PbGdCuS3", "space_group": "Cmcm", "property": "refractive index and optical absorption", "method": {"name": "r²SCAN by independent particles, moved to HSE06's gap, without excitons, local fields, phonons or spin–orbit coupling", "program": "dft", "known_error": "We have no test on magnets, and in our tests on 54 other crystals with direct gaps over 1.2 eV, it missed the refractive index measured below the gap by 3% on average."}, "notes": ["In a magnet one shift for all transitions is crude, and those within an ion's own shell, which colour many such crystals, are missing. If p, d or f levels of Pb form a band edge, spin–orbit coupling mixes them, which can brighten a weak or forbidden transition, though not one that parity forbids, and can shrink the spread between polarisations. r²SCAN misplaces the f levels of Gd, so the transitions from or to them are unreliable.", "Spin–orbit coupling, which is left out, narrows the band gap by an estimated 0.38 eV, and may move the onsets by as much. A solar cell's efficiency could be far from this one.", "The onsets share the error of HSE06's gap. In our tests on 56 compounds of Tl, Pb or Bi, HSE06 without spin–orbit coupling missed the measured gap by 0.5 eV on average, and was usually too wide.", "The remaining notes are on the crystal's structure and ground state.", "The gap in r²SCAN is typically 20 to 30% too narrow, by our tests.", "With spin–orbit coupling a gap in r²SCAN is usually too narrow, so it needn't be nearer the real one than the gap without.", "r²SCAN can choose the wrong magnetic order, or give one to a crystal that really has none."], "caution": "The crystal's structure or ground state is in some doubt; see the notes after the results.", "structure": {"cell": {"a": 3.937, "b": 12.998, "c": 10.36}, "sites": [["Pb", "4c", 0, 0.246, 0.25], ["Gd", "4a", 0, 0, 0], ["Cu", "4c", 0, 0.5291, 0.25], ["S", "4c", 0, 0.9243, 0.25], ["S", "8f", 0, 0.3624, 0.5727]], "relaxed_in": "r²SCAN", "starting_structure": "a calculated one, made by putting other elements into a structure from the Materials Project or the Crystallography Open Database and relaxing it with the learned potential PET-OMat"}, "values": {"refractive_index_at_long_wavelengths": 2.84, "electronic_permittivity": 8.04, "refractive_index_at_589_nm": 3.12, "refractive_index_at_589_nm_by_polarisation": {"along a": 3.24, "along b": 3.06, "along c": 3.04}, "birefringence_at_long_wavelengths": 0.15, "birefringence_at_589_nm": 0.192, "abbe_number": null, "onset_of_direct_absorption_at_1_per_μm_eV": 2.63, "onset_above_band_gap_eV": 0.14, "onset_of_direct_absorption_at_10_per_μm_eV": 3.16, "direct_absorption_at_589_nm_per_μm": 0, "efficiency_of_an_ideal_solar_cell_0.5_μm_thick_by_direct_absorption_percent": 9.4}, "ground_state": {"method": "r²SCAN", "program": "dft", "energy_above_hull_meV_per_atom": 1, "magnetic_order": "antiferromagnetic"}, "notes_on_the_results": {"notes": ["Every transition is moved up by 0.65 eV, which makes the least direct gap 2.55 eV, as in HSE06. The band gap in HSE06 is 2.49 eV, and without phonons nothing is absorbed between the two.", "The transition across r²SCAN's least direct gap is forbidden or nearly so: its Kane energy 2|p|²/m is under 0.01 eV. The first transition at that point whose mean Kane energy is 1 eV or more lies 0.81 eV higher.", "Some polarisation reaches 1 per μm at 2.58 eV, and at 2.75 eV all of them do, a spread of 0.17 eV. By axis, it is first reached at 2.58 eV along a, 2.73 eV along b and 2.75 eV along c.", "Up to 10 eV, the mean ε₂, smoothed by 0.1 eV, has peaks of 13 at 4.2 eV, 11 at 5.8 eV and 4.3 at 9.2 eV.", "The mean index rises by 0.3103 from 656 to 486 nm, for an Abbe number of 6.8, which doesn't count, since the crystal absorbs at or near those wavelengths.", "Sunlight (AM1.5G) offers 6.3 mA/cm² above the band gap of 2.49 eV, of which a film 500 nm thick on a mirror, with no reflection at its front, absorbs 4.7 by direct transitions. With only the radiative loss of a perfect absorber with that gap, a film's efficiency would be 9.4%.", "The remaining notes are on the crystal's structure and ground state.", "The ground state's band edges weren't searched for again with spin–orbit coupling, so its gap with that may be too wide."]}, "run_times": {"this_property": ["HSE06 single point with band energies (24 atoms, 12 k-points, bands at 8 k-points, spin-polarised): 2.1 min on 16 vCPUs (Intel Xeon).", "r²SCAN single point with independent-particle optics (24 atoms, 96 k-points, 286 bands, k·p interpolation between the k-points, spin-polarised): 8.6 min on 16 vCPUs (Intel Xeon).", "r²SCAN single point with independent-particle optics (24 atoms, 96 k-points, 1 k-point for the optics, 88 empty bands, spin-polarised): 2.2 min on 16 vCPUs (Intel Xeon).", "Together these used 3.4 vCPU-hours."]}}